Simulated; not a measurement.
{"formula": "Ba3Tb2O5Cl2", "space_group": "I4/mmm", "property": "electric field gradients and quadrupole couplings", "method": {"name": "r²SCAN", "program": "our DFT code", "known_error": "In our tests on 74 crystals, 83 quadrupole couplings of various elements lay typically 10% from the measured ones, and within 25% four times in five, though small ones can be far off."}, "notes": ["The gradients are for atoms at rest. Vzz is the tensor's principal value of largest size. A coupling is the size of eQVzz/h, for the isotope's tabulated quadrupole moment Q (Stone, IAEA, INDC(NDS)-0833, 2021). A site's number counts its element's sites in the structure's order.", "Any hyperfine field from the 4f moments of Tb is left out.", "The remaining notes are on the crystal's structure and ground state.", "Tb is calculated as trivalent, with its 4f electrons held in the core, so their moment and levels are left out. Its PAW file is pslibrary's, regenerated with an added f projector that was set by agreement with VASP.", "Tb's filled 4f level can really lie above the anions' bands, and narrow the gap greatly.", "The gap in r²SCAN is usually too narrow, unless a real 4f level lies inside it."], "structure": {"cell": {"a": 4.444, "c": 24.975}, "sites": [["Ba", "2a", 0, 0, 0], ["Ba", "4e", 0, 0, 0.162], ["Tb", "4e", 0, 0, 0.4141], ["O", "2b", 0, 0, 0.5], ["O", "8g", 0, 0.5, 0.0975], ["Cl", "4e", 0, 0, 0.2944]], "relaxed_in": "r²SCAN", "starting_structure": "a calculated one from the Open Quantum Materials Database"}, "values": {"sites": {"Ba1": {"Vzz_1e21_V_per_m2": 1.48, "asymmetry": 0.0, "isotope": "137Ba", "quadrupole_coupling_size_MHz": 8.46, "highest_NQR_line_MHz": 4.23}, "Ba2": {"Vzz_1e21_V_per_m2": -0.37, "asymmetry": 0.0, "isotope": "137Ba", "quadrupole_coupling_size_MHz": 2.09, "highest_NQR_line_MHz": 1.04}, "Tb": {"Vzz_1e21_V_per_m2": null}, "O1": {"Vzz_1e21_V_per_m2": -3.9, "asymmetry": 0.0, "isotope": "17O", "quadrupole_coupling_size_MHz": 2.42, "highest_NQR_line_MHz": 0.725}, "O2": {"Vzz_1e21_V_per_m2": -3.47, "asymmetry": 0.43, "isotope": "17O", "quadrupole_coupling_size_MHz": 2.15, "highest_NQR_line_MHz": 0.623}, "Cl": {"Vzz_1e21_V_per_m2": 0.92, "asymmetry": 0.0, "Vzz_axis": "along c (along its bonds to Ba and Tb)", "isotope": "35Cl", "quadrupole_coupling_size_MHz": 1.82, "highest_NQR_line_MHz": 0.909}}}, "ground_state": {"method": "r²SCAN", "program": "our DFT code", "energy_above_hull_meV_per_atom": 6, "magnetic_order_without_4f_moments": "none"}, "notes_on_the_results": {"notes": ["In 10²¹ V/m², Vzz comes out as +24.8 (asymmetry 0.00) at Tb. That isn't given as a value, since the 4f electrons are frozen as a round shell, which leaves out their own gradient.", "By Löwdin's projections, Cl's p orbital along the axis of Vzz holds 1.81 electrons, and the two across it 1.83 each on average. These counts move charge from anions to cations, so they compare only between sites with like neighbours, and to about 0.03 electron. In our tests an imbalance of under 0.2 electron followed the gradient poorly."]}, "run_times": {"this_property": ["Our DFT code, r²SCAN single point with electric field gradients (12 atoms, 144 k-points): 10 s on 4 vCPUs (AMD EPYC).", "Our DFT code, r²SCAN single point (12 atoms, 144 k-points): 14 s on 4 vCPUs (AMD EPYC).", "Together these used 96 vCPU-seconds."]}}